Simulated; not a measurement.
{"formula": "Ba3Fe3Se7", "space_group": "P6_3mc", "property": "band gap and magnetic moments under pressure", "method": {"name": "r²SCAN+rVV10, from cells of slightly less and more volume with the shape and atoms relaxed, at 0 K", "program": "dft", "known_error": "In our tests of r²SCAN on nine mostly stiff crystals without moments, the gap's dE/d ln V was on average 1.0 eV from the measured one and its dE/dP 7 meV per GPa, though a soft crystal's error per GPa can be many times that, and those tests say nothing of a magnet's slopes."}, "notes": ["The remaining notes are on the crystal's structure and ground state.", "A non-collinear magnetic order, of which none was calculated, may be lower.", "Without a U, the gap in r²SCAN+rVV10 of a compound with moments on an open d shell can be several times too narrow.", "r²SCAN+rVV10 can choose the wrong magnetic order, or give one to a crystal that really has none."], "caution": "Some of these results are doubtful; see the notes after them.", "values": {"gap_slope_with_pressure_meV_per_GPa": -31.0, "gap_slope_with_log_volume_eV": 0.92, "least_direct_gap_slope_with_log_volume_eV": 0.61, "log_moment_slope_with_log_volume": 0.11, "hydrostatic_bulk_modulus_GPa": 29.8}, "structure": {"cell": {"a": 10.895, "c": 7.289}, "sites": [["Ba", "6c", 0.1854, 0.8146, 0], ["Fe", "6c", 0.2482, 0.7518, 0.4856], ["Se", "2b", "1/3", "2/3", 0.7391], ["Se", "6c", 0.1308, 0.8692, 0.5811], ["Se", "6c", 0.4556, 0.5444, 0.3122]], "relaxed_in": "r²SCAN+rVV10", "starting_structure": "a measured one from the Crystallography Open Database"}, "ground_state": {"method": "r²SCAN+rVV10", "program": "dft", "energy_above_hull_meV_per_atom": 0, "band_gap_eV": 1.05, "magnetic_order": "antiferromagnetic"}, "notes_on_the_results": {"notes": ["With 2% less and more volume (steps of 0.02 in ln V), and the shape and atoms relaxed, in the same magnetic order, the pressure changes by +0.62 and −0.57 GPa, which is a bulk modulus of 29.8 GPa. Each 1% of volume changes a by 0.43% and c by 0.15%.", "The r²SCAN+rVV10 gap changes by −18 meV when squeezed and by +19 meV when stretched, so dE/d ln V is 0.92 eV and dE/dP is −31.0 meV per GPa.", "The least direct gap changes by −12 meV when squeezed and by +12 meV when stretched, so its dE/d ln V is 0.61 eV and its dE/dP is −20.4 meV per GPa.", "The integral of the spin density's size, which is 0.94 μB per atom, changes by −0.23% when squeezed and by +0.21% when stretched, so d ln m/d ln V is 0.11.", "A slope of under 1 eV in the volume is within the method's error, so even its sign is unsure.", "The remaining notes are on the crystal's structure and ground state.", "In its magnetic order, a distortion strains the crystal by up to 1.6% and shifts atoms by up to 0.08 Å, which is averaged out in the structure that is given."]}, "run_times": {"this_property": ["r²SCAN+rVV10 relaxation in a fixed cell, 9 runs (26 atoms, 48 k-points, spin-polarised): from 2.3 min (3 steps) to 5.2 min (6 steps) on 16 vCPUs (AMD EPYC), summing to 34 min.", "r²SCAN+rVV10 single point with band energies, 3 runs (26 atoms, 48 k-points, bands at 40 k-points, spin-polarised): 2.4 to 2.8 min each on 16 vCPUs (AMD EPYC), summing to 7.8 min.", "Together these used 11 vCPU-hours."]}}